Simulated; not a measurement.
{"formula": "CsVP2S7", "space_group": "C2", "property": "spontaneous polarisation and its reversal", "method": {"name": "r²SCAN, with a search for a non-polar structure from which the Berry phase could be followed, at 0 K", "program": "The DFT code, with our own scripts for that search", "known_error": "The error of these figures isn't known, since our tests against measurement counted no such run."}, "notes": ["Of five far references that were found, DFT was given only the two that a learned potential, PET-OMat, chose after relaxing each itself. No value here is the potential's.", "References were sought only in the cell of the crystal's magnetic order. An antipolar order that needs a larger cell wasn't tried, and could lie far lower, even below the crystal.", "The search can miss a real ferroelectric, as in our tests it did NaNO₂, which reverses by turning its groups.", "The remaining notes are on the crystal's structure and ground state.", "r²SCAN can choose the wrong magnetic order, or give one to a crystal that really has none."], "caution": "Some of these results are doubtful; see the notes after them.", "values": {"spontaneous_polarisation_μC_per_cm2": null, "switching_barrier_upper_bound_meV_per_atom": null, "polar_well_depth_upper_bound_meV_per_atom": null, "ideal_switching_field_upper_bound_MV_per_cm": null}, "structure": {"cell": {"a": 8.649, "b": 9.667, "c": 6.937, "beta": 97.58}, "sites": [["Cs", "2a", 0, 0, 0], ["V", "2b", 0, 0.6051, 0.5], ["P", "4c", 0.1977, 0.2492, 0.5785], ["S", "2b", 0, 0.1166, 0.5], ["S", "4c", 0.132, 0.4215, 0.7095], ["S", "4c", 0.1614, 0.6317, 0.2326], ["S", "4c", 0.1895, 0.7666, 0.6596]], "relaxed_in": "r²SCAN", "starting_structure": "a measured one from the Crystallography Open Database"}, "ground_state": {"method": "r²SCAN", "program": "dft", "energy_above_hull_meV_per_atom": 0, "magnetic_order": "antiferromagnetic"}, "notes_on_the_results": {"notes": ["This run failed a check, so its figures are only in these notes, as calculated, and aren't given as values. The non-polar structure that was found is so distant that, without a firm path to it, it says little of the polar well.", "No polarisation or barrier is given. The reference is a non-polar structure halfway to the reversed crystal, but its moments aren't the crystal's. Each atom is taken straight to a nearby place of its kind in the reversed copy, so routes on which a group turns far, and most on which layers slide, aren't tried.", "Relaxed with its symmetry held, the reference has space group C222, and came out 431 meV per atom above the crystal.", "With its own axes and origin, it has a = 9.266 Å, b = 9.439 Å and c = 6.805 Å, with Cs at 2a (0, 0, 0), V at 2c (0.5, 0, 0.5), P at 4k (0.25, 0.25, 0.5892), S at 2d (0, 0, 0.5), S at 4k (0.25, 0.25, 0.3068) and S at 8l (0.1298, 0.3782, 0.7546).", "Another reference, in space group F222, lies 598 meV per atom above the crystal. It gives no polarisation, since it came out with no gap, or one under 0.15 eV, which in a magnet may be a failing of the calculation.", "The reference lies so high that it says little of how firmly the crystal is polar, and no depth is given for the polar well.", "The search found only far references, which take a large shear, or a shift of over 1.2 Å for some atom or 0.56 Å as a root mean square. A real crystal may well not switch by so long a route.", "The remaining notes are on the crystal's structure and ground state.", "Its volume ends 5% larger than in the measured structure from which it began, which is beyond the usual error.", "Without a U, the gap in r²SCAN of a compound with moments on an open d shell can be several times too narrow."]}, "run_times": {"this_property": ["The learned potential PET-OMat, screening of polarisation-switching paths (22 atoms, 5 paths): 27 s on 4 vCPUs (Intel Xeon).", "r²SCAN relaxation, 4 runs (22 atoms, spin-polarised): from 24 s (54 k-points, 2 steps) to 2.0 min (36 k-points, 13 steps) on 16 vCPUs, summing to 3.3 min.", "r²SCAN single point, 2 runs (22 atoms, spin-polarised): 20 s (120 k-points) and 21 s (72 k-points) on 16 vCPUs (AMD EPYC).", "r²SCAN single point with band energies, 2 runs (22 atoms, 72 k-points, spin-polarised): 29 s (bands at 26 k-points) and 45 s (bands at 76 k-points) on 16 vCPUs (AMD EPYC).", "Together these used 86 vCPU-minutes."]}}